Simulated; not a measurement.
{"formula": "MgSiP2", "space_group": "Pna2_1", "property": "electric field gradients and quadrupole couplings", "method": {"name": "r²SCAN", "program": "dft", "known_error": "In our tests on 74 crystals, 83 quadrupole couplings of various elements lay typically 10% from the measured ones, and within 25% four times in five, though small ones can be far off."}, "notes": ["The gradients are for atoms at rest. Vzz is the tensor's principal value of largest size. A coupling is the size of eQVzz/h, for the isotope's tabulated quadrupole moment Q (Stone, IAEA, INDC(NDS)-0833, 2021). A site's number counts its element's sites in the structure's order.", "The remaining notes are on the crystal's structure and ground state.", "The gap in r²SCAN is typically 20 to 30% too narrow, by our tests."], "caution": "Some of these results are doubtful; see the notes after them.", "values": {"sites": {"Mg": {"Vzz_1e21_V_per_m2": 0.5, "asymmetry": 0.71, "Vzz_axis": "at 58° to its shortest bond (to P)", "isotope": "25Mg", "quadrupole_coupling_size_MHz": 2.4, "highest_NQR_line_MHz": 0.666}, "Si": {"Vzz_1e21_V_per_m2": -0.35, "asymmetry": 0.79}, "P1": {"Vzz_1e21_V_per_m2": -7.03, "asymmetry": 0.93}, "P2": {"Vzz_1e21_V_per_m2": -6.47, "asymmetry": 0.91}}}, "structure": {"cell": {"a": 6.574, "b": 8.04, "c": 6.349}, "sites": [["Mg", "4a", 0.0881, 0.1205, 0], ["Si", "4a", 0.0694, 0.626, 0.0038], ["P", "4a", 0.0524, 0.6072, 0.3593], ["P", "4a", 0.1029, 0.1458, 0.3997]], "relaxed_in": "r²SCAN", "starting_structure": "a calculated one from the Alexandria database"}, "ground_state": {"method": "r²SCAN", "program": "dft", "energy_above_hull_meV_per_atom": 0, "magnetic_order": "none"}, "notes_on_the_results": {"notes": ["Where the asymmetry is near 1, Vzz's sign and axis say little."]}, "run_times": {"this_property": ["r²SCAN single point with electric field gradients (16 atoms, 120 k-points): 15 s on 4 vCPUs (AMD EPYC)."]}}